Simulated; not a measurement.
{"formula": "CuV3(PO4)6", "space_group": "R3", "property": "Bader charges", "method": {"name": "r²SCAN, with Bader's analysis of the density", "program": "our DFT code", "known_error": "In our tests on over 100 crystals, our DFT code's and VASP's mean charges of an element differed by 0.01 e in the median, and by about 0.3 e at most, in perchlorates, where our DFT code's match a calculation with all the electrons."}, "notes": ["Sites are numbered by element in the order of the structure's list, and are given only where an element's atoms differ by 0.05 e or more.", "A Bader charge is not an oxidation state: in a salt it's usually smaller, and in an alloy it also counts how the atoms share the space.", "Our own script averages the atoms' charges, and gives any maximum of the density on a bond between two like atoms of a non-metal or metalloid to those atoms.", "The remaining notes are on the crystal's structure and ground state.", "r²SCAN can choose the wrong magnetic order, or give one to a crystal that really has none."], "caution": "The crystal's structure or ground state is in some doubt; see the notes after the results.", "structure": {"cell": {"a": 8.246, "c": 21.459}, "sites": [["Cu", "3a", 0, 0, 0.0019], ["V", "3a", 0, 0, 0.2203], ["V", "3a", 0, 0, 0.4972], ["V", "3a", 0, 0, 0.7148], ["P", "9b", 0.0046, 0.2812, 0.1063], ["P", "9b", 0.0014, 0.7203, 0.6083], ["O", "9b", -0.0107, 0.8127, 0.5477], ["O", "9b", 0.0686, 0.2131, 0.7608], ["O", "9b", -0.0048, 0.8175, 0.2684], ["O", "9b", 0.0812, 0.2224, 0.0527], ["O", "9b", 0.1428, 0.4922, 0.116], ["O", "9b", 0.1924, 0.7333, 0.3296], ["O", "9b", 0.1556, 0.4758, 0.834], ["O", "9b", 0.1952, 0.7503, 0.6149]], "relaxed_in": "r²SCAN", "starting_structure": "a calculated one from the Materials Project"}, "values": {"mean_charges_e": {"Cu": 1.67, "V": 2.49, "P": 3.9, "O": -1.36}, "charges_of_unlike_sites_e": {"O1": -1.36, "O2": -1.32, "O3": -1.29, "O4": -1.4, "O5": -1.31, "O6": -1.36, "O7": -1.39, "O8": -1.4}, "mean_basin_volumes_Å3": {"Cu": 7.3, "V": 6.1, "P": 2.8, "O": 15.3}}, "ground_state": {"method": "r²SCAN", "program": "our DFT code", "energy_above_hull_meV_per_atom": 41, "magnetic_order": "antiferromagnetic"}, "notes_on_the_results": {"notes": ["The basins leave out 3% of the cell, where the density is under 0.001 electrons per bohr³.", "The remaining notes are on the crystal's structure and ground state.", "Without a U, the gap in r²SCAN of a compound with moments on an open d shell can be several times too narrow."]}, "run_times": {"this_property": ["Our DFT code, r²SCAN single point with Bader charges (68 atoms, 49 k-points, spin-polarised): 2.0 min on 16 vCPUs (AMD EPYC)."]}}